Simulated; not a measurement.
{"formula": "LaNiP", "space_group": "I4_1md", "property": "band gap", "method": {"name": "HSE06, without phonons or spin–orbit coupling", "program": "dft", "known_error": "In our tests HSE06 closed several narrow gaps, of up to 0.3 eV, and an optical one of 0.75 eV. A zero can also be false where the real crystal has a lower symmetry."}, "values": {"band_gap_eV": 0.0}, "structure": {"cell": {"a": 4.064, "c": 13.86}, "sites": [["La", "4a", 0, 0, 0], ["Ni", "4a", 0, 0, 0.412], ["P", "4a", 0, 0, 0.5818]], "relaxed_in": "r²SCAN", "starting_structure": "a calculated one from the Alexandria database"}, "ground_state": {"method": "r²SCAN", "program": "dft", "energy_above_hull_meV_per_atom": 11, "band_gap_eV": 0.0, "magnetic_order": "none"}, "notes_on_the_results": {"notes": ["The bands touch, cross or nearly do, so any gap is under 0.05 eV.", "The band edges aren't followed once the gap has closed, so how far the bands overlap or have crossed is unknown.", "The remaining notes are on the crystal's structure and ground state.", "The crystal lies 11 meV per atom above another structure of this formula, in space group P6_3/mmc."]}, "run_times": {"this_property": ["HSE06 single point with band energies (6 atoms, 147 k-points, bands at 10 k-points): 21 s on 16 vCPUs (AMD EPYC)."]}}